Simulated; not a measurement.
{"formula": "AlVAsO6", "space_group": "P4_2nm", "property": "orbital make-up of the electronic states", "method": {"name": "r²SCAN+U (U = 1 eV on V), with Löwdin's projections of the states", "program": "our DFT code", "known_error": "In our tests on eleven compounds of Cr to Ni, VASP's U, which acts on other orbitals than our DFT code's, gave the d states 1 to 9 points more of the valence edge, in one made the lowest empty state another band's, and moved the d states' centre up by up to 0.4 eV and the anion's p down by up to 0.6 in the five where those were compared, while another choice of orbitals often changes a share by 10 to 60% of itself."}, "notes": ["Our DFT code projects the states on free atoms' orbitals, made orthogonal by Löwdin's method, and our own script averages over energy, so counts and shares are approximate.", "A shell's centre is the mean energy of the middle 80% of its filled states, over all its element's atoms, and its marks are the means around their 10% and 90% points. Its count includes its share of the bonds, so a formally empty shell has one too.", "What a shell has below the lowest energy that is counted, as in the 2s bands of N, O and F, is left out, so its count can be short.", "Energies are from the valence-band top, and states are counted down to −12 eV, or −17 for As 4s. A shell may have gaps between its marks, so its centre is a mean and needn't be a level. Weight in a distant band can pull a mark far out, and the centre too.", "The U lowers the filled states of the shell that it acts on and raises the empty ones, so these figures depend on its size.", "The shares of the highest filled and the lowest empty state are means over any states that are degenerate with them. Those within 0.3 eV can differ, since a flatter band nearby can outweigh that state.", "The rest of the states lies in shells that aren't named, such as most elements' outer s, or in no orbital, as between the atoms. Most metals' empty p shells aren't projected on, so their neighbours' counts and shares take in part of that weight.", "The remaining notes are on the crystal's structure and ground state.", "r²SCAN+U can choose the wrong magnetic order, or give one to a crystal that really has none.", "A U can give moments to a compound with one d electron that really has none, as it does the metal SrVO₃, and VO₂, whose ions really pair."], "caution": "The crystal's structure or ground state is in some doubt; see the notes after the results.", "structure": {"cell": {"a": 4.384, "c": 8.632}, "sites": [["Al", "2a", 0, 0, 0], ["V", "2a", 0, 0, 0.3319], ["As", "2a", 0, 0, 0.665], ["O", "4c", 0.1916, 0.1916, 0.8274], ["O", "4c", 0.1938, 0.1938, 0.5048], ["O", "4c", 0.2029, 0.2029, 0.1622]], "relaxed_in": "r²SCAN+U (U = 1 eV on V)", "starting_structure": "a calculated one from the Alexandria database"}, "values": {"filled_shells": {"Al 3p": {"electrons_per_atom": 0.6, "centre_eV": -4.9, "lower_mark_eV": -7.7, "upper_mark_eV": -2.6}, "V 3d": {"electrons_per_atom": 2.9, "centre_eV": -2.86, "lower_mark_eV": -6.4, "upper_mark_eV": -0.1}, "As 4s": {"electrons_per_atom": 0.7, "centre_eV": -10.18, "lower_mark_eV": -10.6, "upper_mark_eV": -6.9}, "As 4p": {"electrons_per_atom": 1.2, "centre_eV": -6.29, "lower_mark_eV": -7.4, "upper_mark_eV": -4.0}, "O 2p": {"electrons_per_atom": 5.0, "centre_eV": -3.42, "lower_mark_eV": -6.9, "upper_mark_eV": -1.1}}, "shares_within_0.3_eV_of_the_valence_band_top_percent": {"V 3d": 67, "O 2p": 29, "As 4s": 1, "As 4p": 1, "the rest": 2}, "shares_within_0.3_eV_of_the_conduction_band_bottom_percent": {"V 3d": 76, "O 2p": 20, "As 4s": 1, "As 4p": 1, "Al 3p": 1, "the rest": 2}, "shares_of_the_highest_filled_state_percent": {"O 2p": 99, "V 3d": 1}, "shares_of_the_lowest_empty_state_percent": {"V 3d": 79, "O 2p": 15, "As 4p": 2, "Al 3p": 1, "As 4s": 1, "the rest": 2}}, "ground_state": {"method": "r²SCAN+U", "program": "our DFT code", "energy_above_hull_meV_per_atom": 0, "magnetic_order": "antiferromagnetic"}, "notes_on_the_results": {"notes": ["The remaining notes are on the crystal's structure and ground state.", "The electrons with a U may settle in several states, and this is the lowest that a search found in this cell."]}, "run_times": {"this_property": ["Our DFT code, r²SCAN+U single point with density of states (18 atoms, 108 k-points, 1,183-point k-mesh for the density of states, spin-polarised): 76 s on 16 vCPUs (AMD EPYC)."]}}